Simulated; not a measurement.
{"formula": "RbLi(NH2)2", "space_group": "Pnma", "property": "effective masses", "method": {"name": "r²SCAN+rVV10 without spin–orbit coupling or phonons, as the bare bands' conductivity masses, averaged over each edge's carriers at 300 K", "program": "The DFT code and BoltzTraP2 26.3.1", "known_error": "We have no test on bands as narrow as its holes', whose masses depend strongly on the functional, and whose real carriers often hop as small polarons, while in our tests the electrons' masses of 12 semiconductors were 8% off HSE06's."}, "notes": ["A carrier's mass is the harmonic mean over directions.", "The distance to the next band is the least at one k-point, among the states within 0.1 eV of the edge.", "The remaining notes are on the crystal's structure and ground state.", "The gap in r²SCAN+rVV10 is typically 20 to 30% too narrow, by our tests."], "values": {"electron_mass_mₑ": 0.49, "electron_masses_by_direction_mₑ": {"along b": 0.46, "along c": 0.49, "along a": 0.52}, "electron_density_of_states_mass_mₑ": 0.48, "effective_density_of_conduction_states_at_300_K_per_cm3": 8.4e+18, "conduction_bottom_at": "Γ", "distance_to_the_next_conduction_band_eV": 0.92, "hole_mass_mₑ": 3.2, "hole_masses_by_direction_mₑ": {"along b": 1.2, "along c": 12, "along a": 24}, "hole_density_of_states_mass_mₑ": 4.7, "effective_density_of_valence_states_at_300_K_per_cm3": 2.5e+20, "valence_top_at": "Γ", "distance_to_the_next_valence_band_eV": 0.0}, "structure": {"cell": {"a": 7.62, "b": 3.788, "c": 11.358}, "sites": [["Rb", "4c", 0.1282, 0.25, 0.2412], ["Li", "4c", 0.3837, 0.25, 0.5004], ["N", "4c", 0.1158, 0.25, 0.9092], ["N", "4c", 0.1564, 0.25, 0.6087], ["H", "4c", 0.1247, 0.25, 0.8193], ["H", "4c", 0.2442, 0.25, 0.9354], ["H", "8d", 0.092, 0.0418, 0.5707]], "relaxed_in": "r²SCAN+rVV10", "starting_structure": "a calculated one from the Materials Project"}, "ground_state": {"method": "r²SCAN+rVV10", "program": "dft", "energy_above_hull_meV_per_atom": 0, "magnetic_order": "none"}, "run_times": {"this_property": ["r²SCAN+rVV10 single point with band energies, 6 runs (32 atoms, 24 k-points): from 6 s (bands at 23 k-points) to 27 s (bands at 320 k-points) on 16 vCPUs (AMD EPYC), summing to 97 s.", "BoltzTraP2, band interpolation and Boltzmann transport (32 atoms, 7 bands, 380 irreducible k-points): 12 s on 4 vCPUs (AMD EPYC).", "Together these used 27 vCPU-minutes."]}}